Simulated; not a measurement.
{"formula": "Ba3Ga3TaSi2O14", "space_group": "P321", "property": "surface energy and band edges", "of": {"face": "(1 1 -2 1)", "terminations": ["half a plane of O, with O at 0.27 Å beneath it as cut", "half a plane of O, with O at 0.40 Å beneath it as cut"]}, "method": {"name": "r²SCAN on a slab", "program": "dft"}, "notes": ["The cut leaves half of one plane on each side, and a face that ends in a whole plane can have very different values.", "The cut breaks 8.0 Ba–O (2.69 to 3.02 Å), 3.0 Ga–O (1.82 to 1.87 Å), 1.0 Si–O (1.65 Å) and 1.0 Ta–O (1.99 Å) bonds per nm², for the two new faces together.", "The slab's two sides differ, so its energy and stress are their means, and any pair of numbers is in the order of the terminations.", "The slab is bare and stoichiometric. A learned potential (PET-OMat) chose its cut.", "The values leave out spin–orbit coupling.", "The remaining notes are on the crystal's structure and ground state.", "In a wide-gap oxide of Ti, V, Nb, Ta, Mo or W, the gap in r²SCAN is typically 0 to 15% below the measured edge of absorption, by our tests."], "caution": "Some of these results are doubtful; see the notes after them.", "structure": {"cell": {"a": 8.538, "c": 5.195}, "sites": [["Ba", "3e", 0.4311, 0, 0], ["Ga", "3f", 0.7441, 0, 0.5], ["Ta", "1a", 0, 0, 0], ["Si", "2d", "1/3", "2/3", 0.4808], ["O", "2d", "1/3", "2/3", 0.7878], ["O", "6g", 0.1074, 0.2171, 0.7741], ["O", "6g", 0.176, 0.7014, 0.3553]], "relaxed_in": "r²SCAN", "starting_structure": "a measured one from the Crystallography Open Database", "slab": {"atoms": 138, "thickness_A": 19.8, "surface_cell": {"a": 9.99, "b": 9.99, "gamma": 95.4}}}, "values": {"mean_surface_energy_J_per_m2": null, "ionisation_energy_eV": null, "electron_affinity_eV": null}, "ground_state": {"method": "r²SCAN", "program": "dft", "energy_above_hull_meV_per_atom": 0, "magnetic_order": "none"}, "notes_on_the_results": {"notes": ["As cut, the slab has an electric field inside, from a polar cut or from charge that passes between its sides, and it wasn't relaxed. Another termination of this face needn't have one. Such a field tilts a slab's levels, and makes its energy depend on its thickness. So its figures are unreliable, and none is given as a value."], "on_the_method": {"known_error": "None applies, since it gives no value."}}, "run_times": {"this_property": ["The learned potential PET-OMat, first guess at the structure, which DFT may not use (23 atoms): 14 s on 4 vCPUs (AMD EPYC).", "The learned potential PET-OMat, screening and relaxations of candidate slabs, 4 runs (at most 128 atoms): from 1.9 min (1 face) to 11 min (12 faces) on 16 vCPUs, summing to 18 min.", "r²SCAN relaxation in a fixed cell, 5 runs (cell with vacuum): from 29 s (46 atoms, 8 k-points, 7 steps) to 5.5 min (115 atoms, 21 k-points, 8 steps) on 16 vCPUs (AMD EPYC), summing to 9.6 min.", "r²SCAN single point, 16 runs: from 19 s (46 atoms, 12 k-points, cell with vacuum) to 9.5 min (138 atoms, 36 k-points, cell with vacuum) on 16 vCPUs (AMD EPYC), summing to 52 min.", "r²SCAN single point, 4 runs (23 atoms): from 18 s (48 k-points) to 55 s (72 k-points) on 4 vCPUs (AMD EPYC), summing to 2.4 min.", "r²SCAN single point with band energies (69 atoms, 12 k-points, bands at 22 k-points, cell with vacuum): 2.2 min on 16 vCPUs (Intel Xeon).", "r²SCAN single point with band energies, 2 runs (23 atoms, bands at 1 k-point): 13 s (18 k-points) and 13 s (36 k-points) on 4 vCPUs (AMD EPYC).", "HSE06 single point with band energies (23 atoms, 18 k-points, bands at 3 k-points): 36 s on 16 vCPUs (AMD EPYC).", "HSE06 single point (69 atoms, 8 k-points, cell with vacuum): 5.1 min on 16 vCPUs (AMD EPYC).", "Together these used 24 vCPU-hours.", "These runs were for 5 cuts of its faces together."]}}